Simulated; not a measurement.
{"formula": "Ba2Pd6InP", "space_group": "R-3m", "property": "relaxed structure and formation energy", "method": {"name": "r²SCAN", "program": "dft", "known_error": "On alloys and other crystals with few anions or none in our tests, it missed measured formation enthalpies by 0.05 eV per atom and volumes by 1.5% on average. Its competing phases and elements may have used any of our builds. Put on one zero, their energies agreed within 0.13 meV per atom in nine of ten, but about one magnetic run in fifty ended in another state."}, "notes": ["A learned potential took the relaxation's first steps, and DFT finished it. No distortion of lower symmetry was looked for, except any that an order of spins or orbitals brings, so the crystal may be unstable against one.", "The hull is built from a list of measured and predicted phases of these elements, in the same method. Most of those were relaxed by a learned potential and then loosely by DFT, which in a few left the potential's cell as it was.", "In our tests the cohesive energies of 22 transition metals missed by 0.4 eV per atom on average, and a compound carries its elements' errors in proportion.", "Our list of phases has no other structure of this formula, so none was compared."], "caution": "Some of these results are doubtful; see the notes after them.", "structure": {"cell": {"a": 6.494, "c": 18.349}, "sites": [["Ba", "6c", 0, 0, 0.2779], ["Pd", "18h", 0.1427, 0.8573, 0.1161], ["In", "3a", 0, 0, 0], ["P", "3b", 0, 0, 0.5]], "relaxed_in": "r²SCAN", "before_relaxation": {"source": "a calculated one from the Alexandria database", "space_group": "R-3m", "cell": {"a": 6.531, "c": 18.622}, "sites": [["Ba", "6c", 0, 0, 0.2773], ["Pd", "18h", 0.1435, 0.8565, 0.1156], ["In", "3a", 0, 0, 0], ["P", "3b", 0, 0, 0.5]]}}, "values": {"formation_energy_eV_per_atom": -0.726, "energy_above_hull_meV_per_atom": 20, "cohesive_energy_eV_per_atom": 4.17, "band_gap_eV": 0.0, "states_at_fermi_level_per_eV_per_atom": 0.13, "unenhanced_sommerfeld_coefficient_mJ_per_K2_per_mol_of_atoms": 0.3, "density_g_per_cm3": 7.87, "volume_Å3_per_atom": 22.34, "magnetic_order": "none", "dimensions_of_bonding": 3, "is_polar": false, "nearest_neighbours_Å": {"Pd–P": 2.34, "Pd–In": 2.67, "Ba–Pd": 3.38}, "neighbours": {"Ba": "12 Pd (3 at 3.38, 6 at 3.44 and 3 at 3.81 Å), 3 In at 3.88 Å and 3 Ba at 4.26 Å", "Pd": "1 P at 2.34 Å, 1 In at 2.67 Å, 4 Pd (2 at 2.78 and 2 at 2.84 Å) and 4 Ba (1 at 3.38, 2 at 3.44 and 1 at 3.81 Å) [2 more Pd at 3.71 Å]", "In": "6 Pd at 2.67 Å and 6 Ba at 3.88 Å [icosahedron]", "P": "6 Pd at 2.34 Å"}, "lowest_mixture_of_other_formulas": [{"formula": "BaPd3P", "space_group": "I4_1md", "share_of_atoms": 0.5, "formation_energy_eV_per_atom": -0.837, "structure_is_from": "OQMD"}, {"formula": "BaPd2", "space_group": "Fd-3m", "share_of_atoms": 0.2, "formation_energy_eV_per_atom": -0.648, "structure_is_from": "the Materials Project"}, {"formula": "BaPd3In2", "space_group": "P6mm", "share_of_atoms": 0.2, "formation_energy_eV_per_atom": -0.707, "structure_is_from": "our own calculations"}, {"formula": "Pd2In", "space_group": "Pnma", "share_of_atoms": 0.1, "formation_energy_eV_per_atom": -0.566, "structure_is_from": "the Materials Project"}], "energy_above_that_mixture_meV_per_atom": 20}, "notes_on_the_results": {"notes": ["The states at the Fermi level are averaged over about 0.1 eV. Its bands overlap so little that this average may be what gives it most of them, so they and the Sommerfeld coefficient are only rough.", "The formation energy is relative to bcc Ba, fcc Pd (ferromagnetic in r²SCAN, unlike the real metal; the moments lower that metal by about 10 meV per Pd atom), tetragonal In and black P (measured enthalpies usually start from red P or else from white P, which lies higher).", "No lower state came from starting with parallel spins.", "It has no gap, as the valence and conduction bands overlap, by at least 0.09 eV.", "Its bands, in r²SCAN, touch or overlap only slightly, and that functional can close a real gap."]}, "run_times": {"relaxation_and_ground_state": ["The learned potential PET-MAD, first guess at the structure, which DFT may not use (10 atoms): 14 s on 4 vCPUs (AMD EPYC).", "r²SCAN single point, 5 runs (10 atoms): from 9 s (196 k-points, light settings) to 20 s (196 k-points, spin-polarised, light settings) on 4 vCPUs (AMD EPYC), summing to 78 s.", "r²SCAN relaxation (10 atoms, 200 k-points, 5 steps): 11 s on 16 vCPUs (AMD EPYC).", "r²SCAN single point with band energies, 2 runs (10 atoms, 6×6×6 k-mesh): 11 s (bands at 113 k-points) and 16 s (bands at 368 k-points) on 16 vCPUs (AMD EPYC).", "r²SCAN single point with band energies, 2 runs (10 atoms, 6×6×6 k-mesh): 15 s (bands at 15 k-points) and 21 s (bands at 18 k-points) on 4 vCPUs (AMD EPYC).", "Together these used 19 vCPU-minutes."]}}